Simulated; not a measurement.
{"material": "amorphous SiO₂/largely crystalline HfO₂ with an oxide layer of 75% La and 25% Nb", "family": "dipole layers between amorphous silica and largely crystalline hafnia", "design": {"dopant": "Nb", "codopant": "La", "share": 75}, "added_cations_1e14_per_cm2": {"La": 5.44, "Nb": 1.81}, "method": "Learned potentials made this structure. NEP89 quenched the two films, and PET-MAD relaxed them, and then, with every mass set to 25 u, melted the middle of the stack at 5000 K, held it at 3200 K for 4.5 ps, cooled it to 1400 K in 9 ps and then to 100 K, and relaxed it. r²SCAN at 500 eV (PAW, Γ point, dipole correction) then relaxed it for up to 12 steps, towards 0.12 eV/Å. Atoms tagged 0 stayed where the potentials put them, and those tagged 2 moved as one body. The undoped stacks' and crystalline oxides' values were calculated beforehand in the DFT code, with the same PAW files. A threshold shift is the vacuum step of a blank, which is the same stack with a layer of HfO₂, less this stack's.", "check_against_measurements": "This method missed its check: for six elements, differences between mean shifts were 0.32 V off, where 0.25 was allowed and predicting no change gives 0.44. That supports a large change's direction, and not its size. The other quantities are unchecked. No measured shift was compared for Nb.", "limits": "There is no silicon channel, gate metal or fixed charge, and the layer was put at the interface by hand. The potentials have no explicit long-range electrostatics. PET-MAD's energies favour large dipoles more than r²SCAN's do, so it probably exaggerates differences between layers. The slab's free faces can set its gap. The melt's height is fixed by an assumed volume for each oxide, which the added thickness mostly repeats.", "note": "This is one small glass. Its step scatters from glass to glass by 0.6 to 1.2 V, depending on the layer, so only the mean of many is a prediction. A state's shares are as the DFT code divides it among the atoms, and another division would give other shares.", "zero_of_the_shifts": "The blank only adds HfO₂ to HfO₂, which should shift nothing, yet its vacuum step lies 0.26 ± 0.05 V from that of the stack with no layer, for an unknown cause. So the zero of these shifts is unsure by about that much, and those from the blank were mostly more negative than the measured ones.", "threshold_shift_of_all_cells_V": {"mean": -0.548, "standard_error": 0.065, "cells": 128, "mean_from_the_stack_with_no_layer": -0.283}, "r2SCAN": {"vacuum_step_hafnia_less_silica_eV": -1.334, "slab_gap_eV": 3.119, "highest_filled_state_shares": {"O": 0.93, "Si": 0.02, "Hf": 0.02, "La": 0.03, "Nb": 0.0}, "lowest_empty_state_shares": {"O": 0.32, "Si": 0.0, "Hf": 0.06, "La": 0.02, "Nb": 0.6}, "threshold_shift_V": 0.045, "largest_force_left_eV_per_angstrom": 0.109, "dopants": {"La": {"effective_coordination_number": 5.01, "oxygen_bond_angstrom": 2.424, "share_of_its_oxygens_on_Si": 0.4, "share_of_its_oxygens_on_Hf": 0.52}, "Nb": {"effective_coordination_number": 5.23, "oxygen_bond_angstrom": 1.942, "share_of_its_oxygens_on_Si": 0.09, "share_of_its_oxygens_on_Hf": 0.82}}, "Si_O_Si_bridges": 43, "oxygens_on_one_Si": 10, "O_O_bonds": 0}, "structure_from_the_learned_potentials": {"cell_angstrom": [10.5, 10.5, 29.0], "elements": "O O O Si O Si Si Si Si O O O Si O O Si O O Si O Si O O Si O Si O Si O Si O O O O O Si O O Si O Si O O O O O O Si O O O O O O O Si O Si Si Si Si O Si O O O O O Si O O O O Hf O Hf Hf O O O O O O O O O Hf Hf O O O Hf O Hf O O O O Hf O Hf O O O Hf O Hf Hf O O O O Hf Hf Hf O Hf Hf O Hf O O O Hf Hf Hf O O O Hf O Hf O O O O O O O O Hf O O O La O O La O O O O O La Nb O Nb O O La O O La La O O", "tags": "1010011110010111110000110000100011111101010100100001000111101011010101002212212212222111212111222221221121112122122111121111221212211121211112221111111111111111111111", "positions_angstrom": [[2.826, 5.304, 9.901], [8.64, 5.703, 7.293], [2.028, 9.754, 8.966], [5.654, 4.928, 6.484], [6.681, 10.021, 8.593], [5.428, 0.465, 8.556], [9.446, 3.744, 10.519], [3.296, 6.56, 10.862], [1.575, 4.814, 9.005], [6.353, 4.644, 7.93], [8.553, 8.902, 7.175], [2.015, 9.916, 13.666], [1.719, 0.686, 8.274], [9.081, 2.292, 9.91], [4.257, 0.275, 12.234], [9.946, 0.941, 10.017], [6.322, 4.853, 13.271], [9.855, 0.545, 11.584], [2.967, 1.622, 5.705], [2.766, 3.223, 5.394], [8.082, 9.222, 8.673], [2.188, 3.916, 7.763], [7.949, 8.037, 9.754], [3.248, 0.433, 13.529], [8.873, 7.211, 5.146], [7.969, 4.474, 8.14], [9.904, 9.843, 5.134], [2.728, 4.519, 6.348], [9.536, 3.79, 12.114], [0.227, 0.651, 5.675], [0.451, 7.987, 6.516], [4.494, 1.259, 5.212], [8.984, 0.606, 13.951], [9.241, 10.237, 9.227], [8.383, 4.65, 9.682], [3.25, 8.734, 8.708], [0.973, 1.388, 9.553], [9.632, 6.904, 11.531], [8.563, 2.838, 5.752], [4.195, 4.032, 14.504], [8.208, 5.837, 5.723], [5.226, 1.162, 10.011], [2.876, 1.287, 7.299], [4.348, 0.103, 14.755], [8.455, 3.114, 7.366], [5.592, 3.574, 5.618], [2.1, 6.764, 11.9], [9.53, 8.482, 5.962], [0.432, 0.506, 7.291], [6.58, 5.996, 5.675], [1.726, 0.815, 5.013], [3.68, 7.913, 10.033], [4.114, 5.325, 6.609], [0.811, 6.047, 8.302], [7.326, 1.817, 5.337], [8.268, 7.68, 11.332], [5.253, 2.665, 12.259], [5.508, 3.473, 13.66], [5.482, 1.177, 11.636], [1.43, 6.865, 7.05], [8.514, 0.158, 12.489], [1.761, 5.754, 5.899], [5.738, 6.288, 12.715], [0.516, 4.137, 10.043], [8.563, 4.352, 5.067], [4.596, 5.977, 11.607], [5.712, 1.647, 7.451], [4.356, 9.785, 8.171], [5.797, 2.002, 5.88], [5.122, 7.012, 14.016], [2.737, 7.598, 7.68], [9.898, 2.016, 5.371], [8.232, 3.06, 22.173], [9.706, 10.059, 23.558], [4.326, 1.279, 19.99], [9.708, 3.059, 23.558], [1.869, 8.308, 22.455], [6.837, 8.27, 20.305], [0.502, 4.807, 23.926], [2.982, 6.558, 22.17], [6.863, 3.038, 18.282], [5.703, 6.56, 21.976], [8.561, 1.31, 23.987], [3.31, 4.809, 23.984], [8.23, 6.562, 22.174], [4.058, 3.117, 18.279], [5.546, 3.028, 19.823], [2.782, 8.182, 18.615], [0.501, 8.309, 23.929], [6.793, 6.558, 18.267], [5.702, 10.059, 21.977], [5.545, 10.133, 19.84], [9.353, 6.681, 18.238], [0.154, 6.563, 19.892], [0.455, 3.058, 21.97], [5.75, 1.308, 23.933], [2.984, 3.059, 22.17], [8.561, 8.311, 23.987], [4.456, 3.058, 23.56], [4.279, 10.267, 17.987], [7.119, 1.31, 22.462], [3.308, 1.31, 23.983], [9.377, 3.12, 18.346], [1.604, 3.155, 18.441], [7.12, 4.81, 22.46], [1.69, 9.984, 18.387], [5.505, 6.529, 19.837], [0.222, 10.024, 19.845], [0.453, 10.058, 21.971], [6.814, 4.817, 20.251], [0.453, 6.559, 21.971], [8.562, 4.812, 23.986], [8.132, 8.315, 18.704], [7.117, 8.31, 22.464], [1.871, 4.807, 22.455], [1.586, 1.302, 20.266], [2.578, 3.031, 15.473], [2.804, 1.368, 18.573], [9.59, 1.235, 19.944], [4.453, 10.058, 23.561], [1.581, 8.258, 20.301], [2.82, 4.822, 16.669], [4.284, 4.78, 20.067], [8.168, 4.783, 18.408], [1.87, 1.309, 22.454], [9.706, 6.559, 23.558], [9.522, 8.313, 20.191], [5.75, 4.808, 23.931], [4.069, 6.431, 18.282], [4.453, 6.558, 23.561], [5.705, 3.058, 21.976], [8.217, 1.348, 18.399], [9.561, 4.866, 20.05], [1.533, 6.521, 18.345], [3.308, 8.309, 23.982], [9.49, 9.821, 18.156], [0.501, 1.31, 23.926], [6.84, 1.341, 20.305], [4.347, 8.382, 19.868], [6.967, 10.071, 18.405], [0.164, 3.073, 19.873], [2.981, 10.059, 22.171], [8.23, 10.06, 22.174], [5.749, 8.309, 23.936], [0.497, 8.184, 12.983], [6.929, 7.032, 11.948], [8.487, 9.034, 12.293], [8.649, 2.925, 14.852], [1.632, 4.852, 20.273], [3.062, 8.276, 16.485], [6.454, 2.668, 14.657], [5.835, 8.386, 16.302], [2.726, 1.958, 13.737], [0.192, 6.072, 16.15], [4.443, 9.489, 16.242], [8.536, 4.849, 16.413], [2.903, 4.724, 18.658], [8.834, 1.33, 16.524], [7.034, 0.708, 11.97], [1.193, 4.574, 12.624], [0.797, 3.607, 14.954], [10.431, 8.307, 15.442], [0.152, 10.398, 15.942], [5.054, 6.03, 15.987], [2.359, 1.366, 16.549], [0.532, 6.11, 13.966]]}, "structure_after_r2SCAN": {"cell_angstrom": [10.5, 10.5, 29.0], "elements": "O O O Si O Si Si Si Si O O O Si O O Si O O Si O Si O O Si O Si O Si O Si O O O O O Si O O Si O Si O O O O O O Si O O O O O O O Si O Si Si Si Si O Si O O O O O Si O O O O Hf O Hf Hf O O O O O O O O O Hf Hf O O O Hf O Hf O O O O Hf O Hf O O O Hf O Hf Hf O O O O Hf Hf Hf O Hf Hf O Hf O O O Hf Hf Hf O O O Hf O Hf O O O O O O O O Hf O O O La O O La O O O O O La Nb O Nb O O La O O La La O O", "tags": "1010011110010111110000110000100011111101010100100001000111101011010101002212212212222111212111222221221121112122122111121111221212211121211112221111111111111111111111", "positions_angstrom": [[2.832, 5.281, 9.902], [8.64, 5.703, 7.293], [2.051, 9.758, 8.969], [5.654, 4.928, 6.484], [6.681, 10.021, 8.593], [5.427, 0.454, 8.527], [9.463, 3.731, 10.5], [3.462, 6.499, 10.821], [1.58, 4.816, 8.993], [6.353, 4.644, 7.93], [8.553, 8.902, 7.175], [2.059, 9.945, 13.608], [1.719, 0.686, 8.274], [9.079, 2.284, 9.89], [4.272, 0.216, 12.116], [9.949, 0.939, 10.0], [6.445, 4.762, 13.195], [9.889, 0.539, 11.56], [2.967, 1.622, 5.705], [2.766, 3.223, 5.394], [8.082, 9.222, 8.673], [2.188, 3.916, 7.763], [7.957, 7.997, 9.694], [3.309, 0.434, 13.432], [8.873, 7.211, 5.146], [7.969, 4.474, 8.14], [9.904, 9.843, 5.134], [2.728, 4.519, 6.348], [9.593, 3.742, 12.093], [0.227, 0.651, 5.675], [0.451, 7.987, 6.516], [4.494, 1.259, 5.212], [8.99, 0.497, 13.894], [9.246, 10.224, 9.229], [8.393, 4.644, 9.683], [3.266, 8.729, 8.697], [0.98, 1.386, 9.553], [9.871, 6.913, 11.263], [8.563, 2.838, 5.752], [4.316, 3.97, 14.403], [8.208, 5.837, 5.723], [5.239, 1.168, 9.964], [2.876, 1.287, 7.299], [4.456, 0.126, 14.609], [8.455, 3.114, 7.366], [5.592, 3.574, 5.618], [2.402, 6.658, 12.008], [9.53, 8.482, 5.962], [0.432, 0.506, 7.291], [6.58, 5.996, 5.675], [1.726, 0.815, 5.013], [3.71, 7.897, 10.01], [4.114, 5.325, 6.609], [0.811, 6.047, 8.302], [7.326, 1.817, 5.337], [8.446, 7.603, 11.209], [5.357, 2.585, 12.204], [5.632, 3.391, 13.596], [5.534, 1.099, 11.569], [1.43, 6.865, 7.05], [8.556, 0.052, 12.427], [1.761, 5.754, 5.899], [5.921, 6.182, 12.549], [0.529, 4.103, 10.007], [8.563, 4.352, 5.067], [4.863, 5.904, 11.347], [5.712, 1.647, 7.451], [4.364, 9.77, 8.13], [5.797, 2.002, 5.88], [5.222, 6.964, 13.768], [2.737, 7.598, 7.68], [9.898, 2.016, 5.371], [8.415, 2.999, 21.962], [9.888, 9.998, 23.347], [4.511, 1.218, 19.777], [9.89, 2.998, 23.347], [2.051, 8.248, 22.244], [7.025, 8.209, 20.096], [0.684, 4.746, 23.714], [3.164, 6.498, 21.959], [7.025, 2.976, 18.083], [5.885, 6.5, 21.765], [8.743, 1.25, 23.775], [3.492, 4.748, 23.773], [8.413, 6.502, 21.963], [4.219, 3.061, 18.065], [5.715, 2.964, 19.609], [2.986, 8.132, 18.397], [0.684, 8.249, 23.717], [6.948, 6.505, 18.053], [5.884, 9.999, 21.766], [5.733, 10.075, 19.633], [9.518, 6.62, 18.046], [0.333, 6.524, 19.684], [0.638, 2.998, 21.759], [5.932, 1.248, 23.722], [3.166, 2.999, 21.958], [8.744, 8.251, 23.776], [4.638, 2.997, 23.349], [4.466, 10.183, 17.796], [7.301, 1.25, 22.251], [3.491, 1.249, 23.772], [9.529, 3.076, 18.193], [1.767, 3.092, 18.231], [7.303, 4.749, 22.249], [1.871, 9.909, 18.159], [5.689, 6.47, 19.633], [0.409, 9.957, 19.626], [0.635, 9.997, 21.76], [7.001, 4.761, 20.046], [0.636, 6.499, 21.76], [8.744, 4.751, 23.774], [8.309, 8.262, 18.491], [7.299, 8.25, 22.252], [2.053, 4.747, 22.244], [1.772, 1.231, 20.056], [2.698, 3.001, 15.372], [2.984, 1.298, 18.372], [9.781, 1.166, 19.735], [4.635, 9.998, 23.35], [1.776, 8.207, 20.092], [2.937, 4.803, 16.492], [4.47, 4.706, 19.877], [8.339, 4.729, 18.232], [2.052, 1.249, 22.243], [9.889, 6.499, 23.346], [9.699, 8.262, 19.99], [5.933, 4.748, 23.719], [4.236, 6.359, 18.123], [4.636, 6.497, 23.349], [5.887, 2.998, 21.765], [8.397, 1.294, 18.202], [9.759, 4.824, 19.857], [1.714, 6.487, 18.147], [3.491, 8.248, 23.771], [9.668, 9.755, 17.953], [0.683, 1.249, 23.714], [7.024, 1.28, 20.104], [4.532, 8.326, 19.67], [7.141, 10.016, 18.196], [0.339, 3.011, 19.67], [3.163, 9.999, 21.96], [8.412, 10.0, 21.963], [5.931, 8.248, 23.724], [0.671, 8.086, 12.851], [7.219, 6.835, 11.901], [8.623, 8.938, 12.199], [8.788, 2.913, 14.653], [1.824, 4.8, 20.069], [3.413, 8.146, 16.268], [6.572, 2.582, 14.587], [6.136, 8.394, 16.012], [2.806, 1.974, 13.584], [0.334, 5.984, 15.968], [4.717, 9.457, 16.038], [8.701, 4.778, 16.238], [3.072, 4.671, 18.482], [9.068, 1.336, 16.368], [7.066, 0.562, 11.886], [1.346, 4.449, 12.512], [0.914, 3.549, 14.845], [10.653, 8.218, 15.261], [0.303, 10.351, 15.737], [5.138, 6.058, 15.773], [2.516, 1.304, 16.37], [0.516, 5.978, 13.754]]}, "run_times": ["melt and quench of 2 cells with the learned potential PET-MAD, 64 runs (166 atoms): 2,450 to 6,468 s each on 4 vCPUs (AMD EPYC, Intel Xeon).", "r²SCAN relaxation, 128 runs (166 atoms): 124 to 1,191 s each on 16 vCPUs (AMD EPYC, Intel Xeon).", "HSE06 single point, 4 runs (166 atoms): 526 to 824 s each on 16 vCPUs (AMD EPYC, Intel Xeon)."]}